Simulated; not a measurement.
{"formula": "LiHgOCl", "space_group": "Pmma", "property": "one free layer's structure and bands, and the energy to peel it off the crystal", "method": {"name": "r²SCAN+rVV10, with HSE06 for the gap that is marked so", "program": "dft", "known_error": "In our tests its exfoliation energies lay within the wide scatter of measurements for three crystals and 35% under the one measurement for a fourth, the gaps of 11 monolayers were on average a fifth narrower than tunnelling spectra give on a substrate (which itself narrows them), and the ionisation energies of three dichalcogenides were within 0.15 eV of the usual values on a substrate, so that with the narrow gaps their affinities came out 0.4 to 0.6 eV too large, while wide-gap BN's ionisation energy was 1.5 eV too small. Those tests were all without HSE06."}, "notes": ["X lies along the layer's a, and Y along its b.", "The layer's other figures leave out spin–orbit coupling.", "The layer was relaxed with about 14 Å of vacuum between its images, keeping its symmetry, and wasn't tested for distortions or unstable vibrations. Its cell is converged to about 0.3% by its stress, with any steps made between relaxations in fixed cells.", "The space group and the ground state are the bulk crystal's, as are the sizes of the errors in the later notes, though their warnings about the method hold for the layer too.", "The remaining notes are on the crystal's structure and ground state.", "The gap in r²SCAN+rVV10 is typically 20 to 30% too narrow, by our tests."], "caution": "Some of these results are doubtful; see the notes after them.", "structure": {"free_layer": {"layer_group_in_its_standard_setting": "pmma", "cell": {"a": 3.508, "b": 9.321, "gamma": 90.0}, "columns": ["element", "x", "y", "height_Å"], "atoms": [["Li", 0.0, 0.0691, -2.711], ["Li", 0.0, 0.4309, -2.711], ["Li", 0.0, 0.5691, 2.711], ["Li", 0.0, 0.9309, 2.711], ["Hg", 0.5, 0.75, -2.165], ["Hg", 0.5, 0.0, 0.0], ["Hg", 0.5, 0.5, 0.0], ["Hg", 0.5, 0.25, 2.165], ["O", 0.5, 0.5344, -2.066], ["O", 0.5, 0.9656, -2.066], ["O", 0.5, 0.0344, 2.066], ["O", 0.5, 0.4656, 2.066], ["Cl", 0.0, 0.25, -4.1], ["Cl", 0.0, 0.25, -0.5], ["Cl", 0.0, 0.75, 0.5], ["Cl", 0.0, 0.75, 4.1]], "relaxed_in": "r²SCAN+rVV10"}, "bulk_crystal": {"cell": {"a": 9.208, "b": 3.53, "c": 8.785}, "sites": [["Li", "4i", 0.0607, 0, 0.2936], ["Hg", "2b", 0, 0.5, 0], ["Hg", "2f", 0.25, 0.5, 0.7411], ["O", "4j", 0.0284, 0.5, 0.766], ["Cl", "2e", 0.25, 0, 0.0779], ["Cl", "2e", 0.25, 0, 0.4794]], "relaxed_in": "r²SCAN+rVV10", "starting_structure": "a calculated one, made by putting other elements into a structure from the Materials Project or the Crystallography Open Database and relaxing it with the learned potential PET-OMat"}}, "values": {"exfoliation_energy_meV_per_Å2": 73.3, "exfoliation_energy_meV_per_atom": 149, "exfoliation_energy_without_relaxing_the_layer_meV_per_Å2": 89.5, "layer_band_gap_eV": 0.17, "layer_gap_is_direct": null, "layer_least_direct_gap_eV": 0.17, "layer_least_direct_gap_at": "Γ", "layer_band_gap_hse06_eV": 1.0, "layer_band_gap_with_spin_orbit_eV": 0.19, "layer_ionisation_energy_eV": 6.14, "layer_electron_affinity_eV": 5.97, "layer_magnetic_order": "none", "layer_thickness_between_outermost_nuclei_Å": 8.2, "layer_strain_when_freed_percent": {"least": -0.6, "greatest": 1.2}, "layer_spacing_in_the_crystal_Å": 8.79, "shortest_contact_between_layers_Å": 2.9}, "ground_state": {"method": "r²SCAN+rVV10", "program": "dft", "energy_above_hull_meV_per_atom": 23, "magnetic_order": "none"}, "notes_on_the_results": {"notes": ["The layer's gap comes out indirect, with its valence top at Y and its conduction bottom at Γ, but by under 0.1 eV, too little for the method to settle.", "In HSE06, by the DFT code, at the same positions and without spin–orbit coupling, the layer's gap is 1.00 eV, direct or nearly so. The crystal's gap in HSE06 is 3.15 eV.", "In the DFT code's r²SCAN+rVV10, the layer's gap is 0.19 eV with spin–orbit coupling and 0.17 eV without. The gaps alone don't show whether it has inverted the bands.", "The shortest contact between the crystal's layers is Hg–Cl, which may be partly a chemical bond, unlike those in the van der Waals crystals of our tests.", "The longer bonds between the layers would make the crystal count as three-dimensional if all were about 0.1 Å shorter, so calling it layered says little about how firmly the layers hold."]}, "run_times": {"this_property": ["r²SCAN+rVV10 single point, 9 runs (16 atoms): from 12 s (20 k-points, cell with vacuum) to 59 s (21 k-points, spin-polarised, cell with vacuum) on 4 vCPUs, summing to 4.3 min.", "r²SCAN+rVV10 single point, 4 runs (16 atoms, 84 k-points): 5 to 6 s each on 16 vCPUs (AMD EPYC), summing to 21 s.", "r²SCAN+rVV10 relaxation in a fixed cell, 5 runs (16 atoms, 21 k-points, cell with vacuum): from 9 s (3 steps) to 16 s (spin-polarised, 7 steps) on 16 vCPUs, summing to 63 s.", "r²SCAN+rVV10 single point with band energies, 4 runs (16 atoms, 36 k-points, cell with vacuum): from 11 s to 49 s (both of those: bands at 57 k-points) on 16 vCPUs, summing to 89 s.", "HSE06 single point with band energies (16 atoms, 21 k-points, bands at 2 k-points, cell with vacuum): 16 s on 32 vCPUs (AMD EPYC).", "HSE06 single point (16 atoms, 32 k-points): 14 s on 16 vCPUs (AMD EPYC).", "r²SCAN+rVV10+SOC single point with band energies, 2 runs (16 atoms, 20 k-points, cell with vacuum): 16 s (with a search for the band edges over many further k-points) and 27 s (bands at 12 k-points) on 16 vCPUs.", "Together these used 87 vCPU-minutes."]}}